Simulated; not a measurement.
{"formula": "Sr2CrTaO6", "space_group": "I4/m", "property": "effective masses", "method": {"name": "r²SCAN+U without spin–orbit coupling or phonons, as the bare bands' conductivity masses, averaged over each edge's carriers at 300 K", "program": "The DFT code and BoltzTraP2 26.3.1"}, "notes": ["A carrier's mass is the harmonic mean over directions.", "The distance to the next band is the least at one k-point, among the states within 0.1 eV of the edge.", "The moments are held in their order, which a real crystal may have lost at 300 K. Another order, even of nearly the same energy, can halve or double a heavy mass.", "Values are capped at 50 mₑ. A heavier mass is only rough, and the interpolation's noise can make it far too light.", "These masses can depend strongly on the U, and with the same U two codes differed by a quarter in one of our tests. Real carriers in such a crystal may hop as small polarons, which are left out.", "The remaining notes are on the crystal's structure and ground state.", "In our tests on oxides, the gap in r²SCAN with a U missed measured ones by 0.5 eV on average, and was about as often too wide as too narrow.", "r²SCAN+U can choose the wrong magnetic order, or give one to a crystal that really has none."], "caution": "Some of these results are doubtful; see the notes after them.", "values": {"electron_mass_mₑ": 0.7, "electron_masses_by_direction_mₑ": {"in the ab plane": 0.46, "along c": "over 50"}, "electron_density_of_states_mass_mₑ": 1.8, "effective_density_of_conduction_states_at_300_K_per_cm3": 6.1e+19, "distance_to_the_next_conduction_band_of_its_spin_eV": 0.2, "hole_mass_mₑ": 3.2, "hole_masses_by_direction_mₑ": {"in the ab plane": 2.1, "along c": "over 50"}, "hole_density_of_states_mass_mₑ": 4.9, "effective_density_of_valence_states_at_300_K_per_cm3": 2.7e+20, "distance_to_the_next_valence_band_of_its_spin_eV": 0.27}, "structure": {"cell": {"a": 5.565, "c": 7.926}, "sites": [["Sr", "4d", 0, 0.5, 0.25], ["Cr", "2a", 0, 0, 0], ["Ta", "2b", 0, 0, 0.5], ["O", "4e", 0, 0, 0.2503], ["O", "8h", 0.2222, 0.2785, 0]], "relaxed_in": "r²SCAN+U (U = 1 eV on Cr)", "starting_structure": "a calculated one from the Open Quantum Materials Database"}, "ground_state": {"method": "r²SCAN+U", "program": "dft", "energy_above_hull_meV_per_atom": 0, "magnetic_order": "antiferromagnetic"}, "notes_on_the_results": {"notes": ["Electrons: 0.46 mₑ in the ab plane and 17000 along c, with a harmonic mean of 0.70. Their density-of-states mass, with all bands and valleys, is 1.81 mₑ. At the edge's own wavevector, the next band of its spin lies 0.23 eV higher. Among the states within 0.1 eV of the edge, that vertical distance falls to about 0.20 eV.", "Holes: 2.11 mₑ in the ab plane and 930 along c, with a harmonic mean of 3.17. Their density-of-states mass, with all bands and valleys, is 4.92 mₑ. At the edge's own wavevector, the next band of its spin lies 0.59 eV lower. Among the states within 0.1 eV of the edge, that vertical distance falls to about 0.27 eV.", "The magnetic cell is twice as large as the crystal's primitive cell. That folds the bands, so the next band can be the same one, brought from another wavevector."], "on_the_method": {"known_error": "We have no test on magnets or on bands as narrow as its holes', whose masses depend strongly on the functional and the U, and whose real carriers often hop as small polarons."}}, "run_times": {"this_property": ["r²SCAN+U single point with band energies, 7 runs (20 atoms, 150 k-points, spin-polarised): from 9 s (bands at 2 k-points) to 41 s (bands at 320 k-points) on 16 vCPUs (AMD EPYC), summing to 3.5 min.", "BoltzTraP2, band interpolation and Boltzmann transport (20 atoms, 10 bands, 579 irreducible k-points): 25 s on 4 vCPUs (AMD EPYC).", "Together these used 57 vCPU-minutes."]}}